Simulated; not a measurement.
{"formula": "Co2Pd3Pt", "space_group": "C2/m", "property": "band gap", "method": {"name": "HSE06, without phonons or spin–orbit coupling", "program": "dft", "known_error": "In our tests HSE06 closed several narrow gaps, of up to 0.3 eV, and an optical one of 0.75 eV. A zero can also be false where the real crystal has a lower symmetry."}, "notes": ["The remaining notes are on the crystal's structure and ground state.", "r²SCAN puts the magnetic metals Cr, Fe and Co too low in energy beside many of their compounds, so one that has been made can seem unstable, most of all where that element is among its competing phases.", "r²SCAN can give a metal moments that are too large, or that the real one lacks, and can choose the wrong order."], "structure": {"cell": {"a": 16.376, "b": 2.703, "c": 8.826, "beta": 121.6}, "sites": [["Co", "4i", 0.0573, 0, 0.4305], ["Co", "4i", 0.2791, 0, 0.4112], ["Pd", "4i", 0.0556, 0, 0.9265], ["Pd", "4i", 0.2739, 0, 0.8904], ["Pd", "4i", 0.3839, 0, 0.7459], ["Pt", "4i", 0.3963, 0, 0.2903]], "relaxed_in": "r²SCAN", "starting_structure": "a calculated one from the Alexandria database"}, "values": {"band_gap_eV": 0.0}, "ground_state": {"method": "r²SCAN", "program": "dft", "energy_above_hull_meV_per_atom": 42, "band_gap_eV": 0.0, "band_gap_with_spin_orbit_eV": 0.0, "magnetic_order": "ferromagnetic"}, "notes_on_the_results": {"notes": ["Neither spin has a gap at the Fermi level in HSE06."]}, "run_times": {"this_property": ["HSE06 single point with band energies (12 atoms, 108 k-points, bands at 10 k-points, spin-polarised): 1.8 min on 16 vCPUs (AMD EPYC).", "HSE06 single point (12 atoms, 108 k-points, spin-polarised): 2.4 min on 16 vCPUs (AMD EPYC).", "Together these used 67 vCPU-minutes."]}}